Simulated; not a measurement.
{"formula": "SrMn3(PO4)3", "space_group": "Imma", "property": "refractive index and optical absorption", "method": {"name": "r²SCAN+U by independent particles, moved to HSE06's gap, without excitons, local fields, phonons or spin–orbit coupling", "program": "dft", "known_error": "We have no test on magnets, and in our tests on 54 other crystals with direct gaps over 1.2 eV, it missed the refractive index measured below the gap by 3% on average."}, "notes": ["HSE06 can hold up moments and open a false gap in a compound that is really a metal, as many with one d electron or a mixed valence are.", "The onsets share the error of HSE06's gap. In our tests on 44 magnetic insulators of 3d metals, HSE06 missed the measured gap, mostly an edge of absorption, by 0.7 eV on average, and was usually too wide.", "The remaining notes are on the crystal's structure and ground state.", "In our tests on oxides of divalent Mn or Ni, the gap in r²SCAN with a U was mostly too narrow, by up to 1.8 eV.", "r²SCAN+U can choose the wrong magnetic order, or give one to a crystal that really has none."], "caution": "Some of these results are doubtful; see the notes after them.", "values": {"refractive_index_at_long_wavelengths": 1.82, "electronic_permittivity": 3.32, "refractive_index_at_589_nm": 2.19, "refractive_index_at_589_nm_by_polarisation": {"along a": 3.0, "along b": 1.84, "along c": 1.73}, "birefringence_at_long_wavelengths": 0.193, "birefringence_at_589_nm": 1.272, "abbe_number": null, "onset_of_direct_absorption_at_1_per_μm_eV": 1.68, "onset_above_band_gap_eV": 0.0, "onset_of_direct_absorption_at_10_per_μm_eV": 2.12, "direct_absorption_at_589_nm_per_μm": 9.2, "efficiency_of_an_ideal_solar_cell_0.5_μm_thick_by_direct_absorption_percent": 28.0}, "structure": {"cell": {"a": 10.303, "b": 13.914, "c": 6.633}, "sites": [["Sr", "4e", 0, 0.25, 0.3948], ["Mn", "4a", 0, 0, 0], ["Mn", "8g", 0.25, 0.6323, 0.25], ["P", "4e", 0, 0.25, 0.9087], ["P", "8g", 0.25, 0.0734, 0.25], ["O", "8h", 0, 0.1604, 0.0411], ["O", "8i", 0.1173, 0.25, 0.7614], ["O", "16j", 0.1387, -0.0006, 0.1983], ["O", "16j", 0.2053, 0.1338, 0.4279]], "relaxed_in": "r²SCAN+U (U = 1.7 eV on Mn)", "starting_structure": "a measured one from the Crystallography Open Database"}, "ground_state": {"method": "r²SCAN+U", "program": "dft", "energy_above_hull_meV_per_atom": 0, "magnetic_order": "antiferromagnetic"}, "notes_on_the_results": {"notes": ["Every transition is moved up by 1.13 eV, which makes the least direct gap 1.68 eV, as in HSE06. That is also its band gap.", "The transition across r²SCAN+U's least direct gap is weak: its Kane energy 2|p|²/m is 0.08 eV, as a mean over polarisations (0.00 along a, 0.00 along b and 0.24 along c). No transition at that point up to 3.0 eV higher has a mean Kane energy of 1 eV.", "Some polarisation reaches 1 per μm at 1.68 eV, and at 1.93 eV all of them do, a spread of 0.25 eV. By axis, it is first reached at 1.86 eV along a, 1.93 eV along b and 1.68 eV along c.", "Up to 9 eV, the mean ε₂, smoothed, has peaks of 2.0 at 2.2 eV, 0.50 at 3.9 eV, 0.42 at 4.8 eV and 1.0 at 6.4 eV.", "Light of 589 nm lies above the direct gap, so the index there is the real part of a complex one, which we haven't tested and which can change fast with the wavelength. The mean index doesn't rise from 656 nm to 486, where it is 1.99 and 1.44, so it has no Abbe number.", "The mean indices, the absorption, its onsets and the efficiency are from n and k averaged over the three principal polarisations, whose permittivities are the eigenvalues of the complex tensor. The electronic permittivity is the mean of those eigenvalues in the static limit, and so needn't be the mean index squared. At 589 nm the three polarisations have indices of 1.73, 1.84 and 3.00, and coefficients 4πk/λ of 3.5, 2.6 and 21 per μm. Where the polarisations differ much, a real film or powder can be far from their mean, depending on its grains' size and orientation.", "Sunlight (AM1.5G) offers 23.0 mA/cm² above the band gap of 1.68 eV, of which a film 500 nm thick on a mirror, with no reflection at its front, absorbs 22.0. With only the radiative loss of a perfect absorber with that gap, a film's efficiency would be 28.0%. That is as uncertain as the absorption near the edge.", "The shift exceeds the gap that it corrects, so the strength of the absorption near the edge is uncertain. Where that absorption is strong, the index is uncertain too, even at long wavelengths. In a magnet one shift for all transitions is crude, and those within an ion's own shell, which colour many such crystals, are missing."]}, "run_times": {"this_property": ["HSE06 single point with band energies (76 atoms, 4 k-points, bands at 3 k-points, spin-polarised): 1.8 min on 32 vCPUs (AMD EPYC).", "r²SCAN+U single point with independent-particle optics (76 atoms, 48 k-points, 290 empty bands, spin-polarised): 1.7 h on 32 vCPUs (AMD EPYC).", "r²SCAN+U single point with independent-particle optics (76 atoms, 48 k-points, 1 k-point for the optics, 174 empty bands, spin-polarised): 5.4 min on 16 vCPUs (AMD EPYC).", "Together these used 56 vCPU-hours."]}}